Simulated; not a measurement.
{"formula": "AgCuFe2O4", "space_group": "P-6m2", "property": "refractive index and optical absorption", "method": {"name": "r²SCAN+U by independent particles, moved to HSE06's gap, without excitons, local fields, phonons or spin–orbit coupling", "program": "dft", "known_error": "We have no test on magnets, and in our tests on 54 other crystals with direct gaps over 1.2 eV, it missed the refractive index measured below the gap by 3% on average."}, "notes": ["In a magnet one shift for all transitions is crude, and those within an ion's own shell, which colour many such crystals, are missing. Its magnetic order, with its orbitals, has less symmetry than the given structure, and so adds to any difference between polarisations. Domains, or warmth, would average that part out.", "The onsets share the error of HSE06's gap. In our tests on 44 magnetic insulators of 3d metals, HSE06 missed the measured gap, mostly an edge of absorption, by 0.7 eV on average, and was usually too wide.", "The remaining notes are on the crystal's structure and ground state.", "r²SCAN binds monovalent Cu in oxides too weakly against divalent Cu and the metal, by about 0.1 eV for each Cu atom in our test against measurement. So it makes Cu₂O unstable against CuO and Cu, though the real one is stable.", "In our tests on oxides, the gap in r²SCAN with a U missed measured ones by 0.5 eV on average, and was about as often too wide as too narrow.", "r²SCAN+U can choose the wrong magnetic order, or give one to a crystal that really has none."], "caution": "Some of these results are doubtful; see the notes after them.", "structure": {"cell": {"a": 3.042, "c": 11.935}, "sites": [["Ag", "1a", 0, 0, 0], ["Cu", "1d", "1/3", "2/3", 0.5], ["Fe", "2i", "2/3", "1/3", 0.2606], ["O", "2g", 0, 0, 0.1749], ["O", "2h", "1/3", "2/3", 0.347]], "relaxed_in": "r²SCAN+U (U = 2.5 eV on Fe)", "starting_structure": "a calculated one from the Open Quantum Materials Database"}, "values": {"refractive_index_at_long_wavelengths": 2.53, "electronic_permittivity": 6.4, "refractive_index_at_589_nm": 3.12, "refractive_index_at_589_nm_by_polarisation": {"across c": 3.18, "along c": 3.0}, "birefringence_at_long_wavelengths": 0.098, "birefringence_at_589_nm": 0.244, "abbe_number": null, "onset_of_direct_absorption_at_1_per_μm_eV": 2.01, "onset_above_band_gap_eV": 0.19, "onset_of_direct_absorption_at_10_per_μm_eV": 2.19, "direct_absorption_at_589_nm_per_μm": 4.3, "efficiency_of_an_ideal_solar_cell_0.5_μm_thick_by_direct_absorption_percent": 20.0}, "ground_state": {"method": "r²SCAN+U", "program": "dft", "energy_above_hull_meV_per_atom": 59, "magnetic_order": "antiferromagnetic"}, "notes_on_the_results": {"notes": ["Every transition is moved up by 0.86 eV, which makes the least direct gap 1.99 eV, as in HSE06. The band gap in HSE06 is 1.82 eV, and without phonons nothing is absorbed between the two.", "The transition across r²SCAN+U's least direct gap is weak: its Kane energy 2|p|²/m is 0.09 eV, as a mean over polarisations (0.08 across c and 0.12 along c). That is summed over the 3 transitions within about 0.03 eV of the lowest. The first transition at that point whose mean Kane energy is 1 eV or more lies 2.54 eV higher.", "Some polarisation reaches 1 per μm at 1.99 eV, and at 2.07 eV all of them do, a spread of 0.09 eV.", "Up to 9 eV, the mean ε₂, smoothed by 0.1 eV, has peaks of 2.1 at 2.3 eV and 8.8 at 5.5 eV.", "Light of 589 nm lies above the direct gap, so the index there is the real part of a complex one, which we haven't tested and which can change fast with the wavelength. The mean index rises by 0.1147 from 656 to 486 nm, for an Abbe number of 18.5, which doesn't count, since the crystal absorbs at or near those wavelengths.", "Sunlight (AM1.5G) offers 19.1 mA/cm² above the band gap of 1.82 eV, of which a film 500 nm thick on a mirror, with no reflection at its front, absorbs 14.3 by direct transitions. With only the radiative loss of a perfect absorber with that gap, a film's efficiency would be 20.0%.", "The order of its spins splits polarisations that the given structure makes alike, so the spread of the onsets is unsure, and the birefringence may owe something to that order.", "The remaining notes are on the crystal's structure and ground state.", "In its magnetic order, a distortion strains the crystal by up to 0.2%, which is averaged out in the structure that is given."]}, "run_times": {"this_property": ["HSE06 single point with band energies (32 atoms, 24 k-points, bands at 7 k-points, spin-polarised): 4.2 min on 32 vCPUs (Intel Xeon).", "r²SCAN+U single point with independent-particle optics (32 atoms, 144 k-points, 315 bands, k·p interpolation between the k-points, spin-polarised): 4.8 min on 16 vCPUs (AMD EPYC).", "r²SCAN+U single point with independent-particle optics (32 atoms, 144 k-points, 1 k-point for the optics, 80 empty bands, spin-polarised): 1.8 min on 16 vCPUs (AMD EPYC).", "Together these used 4.0 vCPU-hours."]}}